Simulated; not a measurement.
{"formula": "CsGa3S5", "space_group": "P2_1/c", "property": "lattice thermal conductivity", "of": {"temperature_K": 300}, "method": {"name": "the phonons' Boltzmann equation with three-phonon, four-phonon and isotope scattering, and wave-like tunnelling between branches, on forces from r²SCAN+rVV10", "program": "The DFT code, phono3py 4.13 and FourPhonon 1.3, with our own scripts for the force constants", "known_error": "In our test of r²SCAN near 300 K on 44 crystals that are bonded in three dimensions, it lay typically 13% above single crystals' measured values and 50% above polycrystals', and one in ten was off by a factor of 2."}, "notes": ["The crystal is taken as perfectly ordered, and any mixing of its elements on one kind of site, as in a solid solution, would usually lower the conductivity, and greatly if their masses differ widely.", "The conductivity is a mean over directions, for the perfect lattice as it is at 0 K, whether or not that survives to this temperature.", "The force constants were fitted to the forces in 70 randomly displaced supercells, with Born charges found by perturbation theory with r²SCAN.", "The strongest bonds set the cubic forces' share, which says little of a loosely held atom.", "The carriers' medians are weighted by the heat that each mode carries, and that of the free path needn't be the product of the other two. These medians follow whichever modes still carry the heat, so more scattering can raise them.", "The carriers' speed along a direction is only its part that way, and the figures that name no direction are of the mean.", "Branches are counted from the lowest at each wavevector.", "The phonons' mesh has 175 wavevectors, and a listed mode's share of the heat is that of all its equivalent wavevectors together. The modes nearest Γ also stand for the longer waves that the mesh misses, so their shares, and those of the lowest frequencies, depend on the mesh.", "Tunnelling between branches is in the conductivity, and is left out of the shares of the heat and of the medians.", "An element's sites are numbered in the order in which the structure lists them.", "Wavevectors q are in the reciprocal axes of the conventional cell.", "The remaining notes are on the crystal's structure and ground state.", "The gap in r²SCAN+rVV10 is typically 20 to 30% too narrow, by our tests."], "values": {"conductivity_W_per_m_K": 0.98, "conductivity_by_axis_W_per_m_K": {"a": 0.6, "b": 1.0, "c": 1.3}, "isotopically_pure_conductivity_W_per_m_K": 0.98, "conductivity_in_100_nm_grains_W_per_m_K": 0.75, "conductivity_by_axis_within_one_100_nm_grain_W_per_m_K": {"a": 0.44, "b": 0.78, "c": 1.0}, "frequency_below_which_heat_is_carried_in_100_nm_grains_cm-1": {"50%": 32, "90%": 149}, "percent_of_heat_by_the_lowest_three_branches_in_100_nm_grains": 56, "lattice_thermal_diffusivity_mm2_per_s": 0.68, "isochoric_heat_capacity_MJ_per_m3_K": 1.43, "heat_carriers": {"median_free_path_nm": 28, "median_speed_km_per_s": 1.7, "median_lifetime_ps": 15, "percent_of_heat_capacity_that_carries_half_the_heat": 0.48}, "heat_carriers_along_the_best_direction": {"median_speed_km_per_s": 1.3, "median_lifetime_ps": 11, "percent_of_heat_capacity_that_carries_half_the_heat": 0.45}, "heat_carriers_along_the_worst_direction": {"median_speed_km_per_s": 1.2, "median_lifetime_ps": 23, "percent_of_heat_capacity_that_carries_half_the_heat": 0.15}, "frequency_below_which_heat_is_carried_cm-1": {"50%": 27, "90%": 140}, "percent_of_heat_by_frequency_cm-1": {"0 to 20": 34, "20 to 40": 36, "40 to 60": 7, "60 to 80": 5, "80 to 100": 3, "100 to 120": 2, "120 to 140": 3, "140 to 160": 3, "160 to 180": 1, "180 to 200": 1, "over 200": 4}, "percent_of_heat_by_branch": {"1": 20, "2": 28, "3": 20, "4": 3, "5": 1, "6": 0, "7 to 108": 28}, "modes_that_carry_the_most_heat": [{"branch": 2, "at": "q = (0, 0, 1/7)", "equivalent_wavevectors": 2, "frequency_cm-1": 15, "speed_km_per_s": 2.1, "lifetime_ps": 65, "percent_of_heat": 3.7}, {"branch": 3, "at": "q = (0, 1/5, 0)", "equivalent_wavevectors": 2, "frequency_cm-1": 20, "speed_km_per_s": 3.3, "lifetime_ps": 37, "percent_of_heat": 3.7}, {"branch": 2, "at": "q = (0, 1/5, 0)", "equivalent_wavevectors": 2, "frequency_cm-1": 12, "speed_km_per_s": 2.1, "lifetime_ps": 75, "percent_of_heat": 3.1}, {"branch": 3, "at": "q = (1/5, 0, 0)", "equivalent_wavevectors": 2, "frequency_cm-1": 19, "speed_km_per_s": 2.8, "lifetime_ps": 34, "percent_of_heat": 3.1}, {"branch": 3, "at": "q = (0, 0, 1/7)", "equivalent_wavevectors": 2, "frequency_cm-1": 24, "speed_km_per_s": 3.0, "lifetime_ps": 26, "percent_of_heat": 3.0}, {"branch": 3, "at": "q = (0, 1/5, 1/7)", "equivalent_wavevectors": 4, "frequency_cm-1": 31, "speed_km_per_s": 3.0, "lifetime_ps": 15, "percent_of_heat": 2.6}, {"branch": 2, "at": "q = (1/5, 1/5, 0)", "equivalent_wavevectors": 4, "frequency_cm-1": 16, "speed_km_per_s": 1.8, "lifetime_ps": 43, "percent_of_heat": 2.6}, {"branch": 2, "at": "q = (0, 1/5, 1/7)", "equivalent_wavevectors": 4, "frequency_cm-1": 18, "speed_km_per_s": 2.0, "lifetime_ps": 30, "percent_of_heat": 2.4}], "heat_capacity_weighted_anharmonic_linewidth_percent_of_frequency": 1.9, "cubic_forces_at_classical_thermal_displacements_percent_of_harmonic": 19, "four_phonon_percent_of_heat_carrying_phonons_scattering": 9, "tunnelling_percent_of_conductivity": 15}, "structure": {"cell": {"a": 10.623, "b": 12.724, "c": 6.922, "beta": 91.06}, "sites": [["Cs", "4e", 0.1399, 0.0796, 0.3677], ["Ga", "4e", 0.1646, 0.7001, 0.4846], ["Ga", "4e", 0.3687, 0.038, 0.897], ["Ga", "4e", 0.4843, 0.724, 0.262], ["S", "4e", 0.0588, 0.6996, 0.7653], ["S", "4e", 0.1786, 0.534, 0.3713], ["S", "4e", 0.3344, 0.1908, 0.7479], ["S", "4e", 0.3572, 0.7089, 0.9936], ["S", "4e", 0.4543, 0.0505, 0.2118]], "relaxed_in": "r²SCAN+rVV10", "starting_structure": "a calculated one from the Materials Project"}, "ground_state": {"method": "r²SCAN+rVV10", "program": "dft", "energy_above_hull_meV_per_atom": 0, "magnetic_order": "none"}, "notes_on_the_results": {"notes": ["The conductivity would be 10% higher without four-phonon scattering, and unchanged in the relaxation-time approximation.", "Our own correction for the longest sound waves, which phono3py's mesh samples poorly, gives 15% of the conductivity.", "The grains' walls are taken to scatter every phonon. The conductivity in grains includes 0.15 W/(m K) of tunnelling, which was calculated again with the walls' scattering added to the modes' widths. The values by axis within one grain include tunnelling.", "Tunnelling isn't calculated again for the mean values without four-phonon scattering and with one isotope of each element, but is held at 0.15 W/(m K).", "By the fitted force constants, the lowest optical mode at Γ is 30 cm⁻¹, with 66% of its kinetic energy on Cs, 20% on S and 14% on Ga; and the lowest mode of the waves that double the cell, at q = (1/2, 0, 0), is 22 cm⁻¹, moving the atoms mostly along c, with 50% of its kinetic energy on Ga (20% on Ga3 and 17% on Ga2), 35% on S and 15% on Cs. Under 40 cm⁻¹ the fit can be off by tens of cm⁻¹, and can hide a weak instability. A mode can be low because its atoms are heavy, so these shares needn't show which atom is held most loosely.", "A separate calculation of its harmonic spectrum, by frozen waves, found no imaginary mode at its own wavevectors."]}, "run_times": {"this_property": ["Drawing of randomly displaced supercells: 3 s on 4 vCPUs (Intel Xeon).", "r²SCAN+rVV10 single point, 74 runs: from 9 s (144 atoms, 1 k-point) to 3.8 min (180 atoms, 2×2×2 k-mesh) on 16 vCPUs, summing to 58 min.", "r²SCAN DFPT permittivity and Born charges with their ground state (36 atoms, 12 k-points, further k-points of its own for the field's response): 70 s on 16 vCPUs (Intel Xeon).", "phono3py and FourPhonon, phonon Boltzmann transport with three-phonon scattering and randomly sampled four-phonon processes, after a fit of force constants to given forces (36 atoms, 175 three-phonon q-points): 15 min on 16 vCPUs (AMD EPYC).", "Together these used 20 vCPU-hours."]}}